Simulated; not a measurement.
{"formula": "PdCm4O7", "space_group": "P-1", "property": "relaxed structure and formation energy", "method": {"name": "r²SCAN", "program": "dft", "known_error": "On compounds of Pa to Cm in our tests, with or without rVV10, it missed over 50 measured formation enthalpies by 0.07 to 0.08 eV per atom and 147 volumes by 2.2% on average."}, "notes": ["DFT took every step of the relaxation. No distortion of lower symmetry was looked for, except any that an order of spins or orbitals brings, so the crystal may be unstable against one.", "The values with spin–orbit coupling rest on a further run, with no atom moved and the spins started along c. All the others leave it out. With Pa to Cm we haven't tested the coupling's effect on the formation energy against measurement, and it can differ much between functionals and between programs.", "The hull is built from a list of measured and predicted phases of these elements, in the same method. Most of those were relaxed by a learned potential and then loosely by DFT, which in a few left the potential's cell as it was.", "In our tests the cohesive energies of 22 transition metals missed by 0.4 eV per atom on average, and a compound carries its elements' errors in proportion.", "In our tests the cohesive energies of Th to Cm missed by up to 1 eV per atom.", "The density takes Cm's mass number as 247.", "A label such as Pd1 counts that element's sites, in the structure's order.", "Our list of phases has no other structure of this formula, so none was compared.", "Nearly all the compounds of Cm from which the hull is built are copies of like elements' compounds, so a missing competing phase is likelier than usual.", "Curium has no stable isotope, so this crystal is radioactive.", "Its gap is called direct or indirect in the zone of the magnetic cell, which is twice as large as the crystal's primitive cell and folds its bands.", "Its band edges weren't searched for again with spin–orbit coupling, so its gap with that may be too wide. Its two gaps alone don't show whether spin–orbit coupling has inverted the bands.", "With spin–orbit coupling a gap in r²SCAN is usually too narrow, unless the bands are inverted, so it needn't be nearer the real one than the gap without.", "r²SCAN can choose the wrong magnetic order, or give one to a crystal that really has none."], "structure": {"cell": {"a": 6.902, "b": 7.272, "c": 7.896, "alpha": 69.36, "beta": 71.87, "gamma": 84.2}, "sites": [["Pd", "1a", 0, 0, 0], ["Pd", "1b", 0, 0, 0.5], ["Cm", "2i", 0.2086, 0.6276, 0.2844], ["Cm", "2i", 0.2101, 0.6044, 0.7683], ["Cm", "2i", 0.3328, 0.1726, 0.1219], ["Cm", "2i", 0.3629, 0.1432, 0.6446], ["O", "2i", 0.0534, 0.9319, 0.7579], ["O", "2i", 0.1543, 0.415, 0.5949], ["O", "2i", 0.1573, 0.4602, 0.0983], ["O", "2i", 0.2609, 0.8578, 0.4159], ["O", "2i", 0.2955, 0.9273, 0.9938], ["O", "2i", 0.4388, 0.3419, 0.7982], ["O", "2i", 0.4912, 0.2116, 0.3249]], "relaxed_in": "r²SCAN", "before_relaxation": {"source": "a guess, made by putting other elements into another crystal's structure, with its cell estimated from like compounds, by learned potentials and a fit to DFT's volumes", "space_group": "P-1", "cell": {"a": 6.904, "b": 7.241, "c": 7.932, "alpha": 69.9, "beta": 71.84, "gamma": 83.59}, "sites": [["Pd", "1a", 0, 0, 0], ["Pd", "1b", 0, 0, 0.5], ["Cm", "2i", 0.2065, 0.6284, 0.2872], ["Cm", "2i", 0.2103, 0.6037, 0.7715], ["Cm", "2i", 0.3342, 0.1722, 0.1213], ["Cm", "2i", 0.3635, 0.1431, 0.6443], ["O", "2i", 0.0535, 0.9368, 0.7558], ["O", "2i", 0.1545, 0.4196, 0.5949], ["O", "2i", 0.1554, 0.4608, 0.0992], ["O", "2i", 0.262, 0.8606, 0.4155], ["O", "2i", 0.2938, 0.9261, 0.9935], ["O", "2i", 0.4392, 0.3393, 0.8007], ["O", "2i", 0.4913, 0.2109, 0.326]]}}, "values": {"formation_energy_eV_per_atom": -3.031, "energy_above_hull_meV_per_atom": 3, "cohesive_energy_eV_per_atom": 6.29, "band_gap_eV": 0.76, "gap_is_direct": true, "least_direct_gap_eV": 0.76, "density_g_per_cm3": 11.37, "volume_Å3_per_atom": 14.68, "magnetic_order": "antiferromagnetic", "kind_of_order_is_decided_in_this_method": true, "net_moment_μB_per_formula_unit": 0.0, "formation_energy_with_spin_orbit_eV_per_atom": -3.011, "band_gap_with_spin_orbit_eV": 0.47, "dimensions_of_bonding": 3, "is_polar": false, "nearest_neighbours_Å": {"Pd–O": 2.03, "Cm–O": 2.28}, "neighbours": {"Pd1 and Pd2": "4 O at 2.03 to 2.06 Å and 2 Cm at 3.05 to 3.07 Å [PdO₄ square]", "Cm1": "6 O at 2.33 to 2.50 Å [CmO₆ octahedron, angles 75 to 110°]", "Cm2": "7 O at 2.34 to 2.68 Å", "Cm3 and Cm4": "7 O at 2.28 to 2.63 Å and 1 Pd at 3.05 to 3.07 Å", "O1": "2 Pd at 2.06 Å (147° apart) and 3 Cm (2 at 2.50 and 1 at 2.63 Å)", "O2, O3 and O6": "4 Cm at 2.29 to 2.45 Å", "O4 and O5": "1 Pd at 2.03 to 2.04 Å and 4 Cm at 2.36 to 2.68 Å", "O7": "4 Cm (3 at 2.28 to 2.35 and 1 at 2.63 Å)"}, "shortest_distances_of_other_pairs_Å": {"Cm–Cm": 3.4, "Pd–Pd": 3.95}, "lowest_mixture_of_other_formulas": [{"formula": "Cm2O3", "space_group": "Ia-3", "share_of_atoms": 0.625, "formation_energy_eV_per_atom": -3.499, "structure_is_by_analogy": true}, {"formula": "Pd2Cm2O5", "space_group": "P4_2/m", "share_of_atoms": 0.375, "formation_energy_eV_per_atom": -2.258, "structure_is_by_analogy": true}], "energy_above_that_mixture_meV_per_atom": 3}, "notes_on_the_results": {"notes": ["Through its 4 O, each Pd shares edges with 4 Cm, and corners with 2 Pd (Pd–O–Pd 147°) and 6 Cm. Through its 6 to 7 O, each Cm shares a face with 0 to 1 Cm, edges with 0 to 2 Pd and 6 to 8 Cm, and corners with 1 to 2 Pd and 4 to 6 Cm.", "The formation energy is relative to fcc Pd (ferromagnetic in r²SCAN, unlike the real metal; the moments lower that metal by about 10 meV per Pd atom), antiferromagnetic distorted double hcp Cm and O₂ molecules.", "The relaxed crystal is itself among the listed phases, one built by analogy with a form of Nd₄PdO₇.", "At its size, the gap in r²SCAN is typically 20 to 40% too narrow, by our tests, and can be under half the real one."]}, "run_times": {"relaxation_and_ground_state": ["r²SCAN single point, 60 runs (spin-polarised): from 25 s (24 atoms, 36 k-points, light settings) to 4.7 min (48 atoms, 64 k-points) on 16 vCPUs, summing to 77 min.", "r²SCAN relaxation (24 atoms, 60 k-points, spin-polarised, 7 steps): 6.7 min on 16 vCPUs (Intel Xeon).", "r²SCAN single point with band energies, 4 runs (48 atoms, spin-polarised): from 4.0 min (18 k-points, bands at 13 k-points) to 23 min (64 k-points, bands at 110 k-points) on 16 vCPUs (Intel Xeon), summing to 48 min.", "r²SCAN+SOC single point with band energies (48 atoms, 18 k-points, bands at 13 k-points): 53 min on 16 vCPUs (Intel Xeon).", "Together these used 49 vCPU-hours."]}}